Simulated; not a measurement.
{"formula": "BaNi(SeO3)2", "space_group": "Pnma", "property": "band gap", "method": {"name": "HSE06, without phonons or spin–orbit coupling", "program": "dft", "known_error": "In our tests on 44 magnetic insulators of 3d metals, HSE06 missed the measured gap, mostly an edge of absorption, by 0.7 eV on average, and was usually too wide."}, "notes": ["Excitations within a partly filled d shell can absorb light far below this gap.", "Coordinates of k are in the reciprocal axes of the conventional cell.", "The remaining notes are on the crystal's structure and ground state.", "r²SCAN+U can choose the wrong magnetic order, or give one to a crystal that really has none."], "values": {"band_gap_eV": 5.12, "gap_type": "indirect", "valence_top_at": "Γ", "conduction_bottom_at": "zone-boundary point k = (0, 0.5, 0.5)", "least_direct_gap_eV": 5.18, "least_direct_gap_at": "zone-boundary point k = (0, 0.5, 0.5)", "sizes_of_the_largest_moments_within_atomic_spheres_μB": {"Ni": 1.73}}, "structure": {"cell": {"a": 14.99, "b": 5.458, "c": 7.231}, "sites": [["Ba", "4c", 0.1183, 0.25, 0.0754], ["Ni", "4c", 0.3757, 0.25, 0.2085], ["Se", "4c", 0.016, 0.25, 0.6259], ["Se", "4c", 0.23, 0.25, 0.531], ["O", "4c", 0.3423, 0.25, 0.4873], ["O", "4c", 0.4068, 0.25, 0.9287], ["O", "8d", 0.0259, 0.0103, 0.7781], ["O", "8d", 0.2242, 0.0085, 0.6796]], "relaxed_in": "r²SCAN+U (U = 2.4 eV on Ni)", "starting_structure": "a guess, made by putting other elements into another crystal's structure, and relaxing or resizing it with learned potentials"}, "ground_state": {"method": "r²SCAN+U", "program": "dft", "energy_above_hull_meV_per_atom": 0, "band_gap_eV": 4.12, "magnetic_order": "antiferromagnetic"}, "run_times": {"this_property": ["HSE06 single point with band energies (40 atoms, 8 k-points, bands at 4 k-points, spin-polarised): 96 s on 32 vCPUs (AMD EPYC)."]}}